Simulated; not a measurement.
{"formula": "Sr2RhPdN", "space_group": "P4/mmm", "property": "plasma frequency and Fermi velocity", "method": {"name": "r²SCAN", "program": "The DFT code and BoltzTraP2 26.3.1", "known_error": "In our tests on 28 metals, its plasma frequencies missed the measured ones by 13% in the median and were mostly too high, most of all in the magnets Fe and FeSn, at 1.7 and 2.6 times the measured."}, "notes": ["BoltzTraP2 interpolated the bands from 195 irreducible k-points. The sums over the Fermi surface are at 300 K, without spin–orbit coupling. The plasma frequency is Drude's, unscreened. All electrons are taken to have one mean free path λ, which isn't calculated. Correlations that make electrons heavier are left out."], "caution": "Some of these results are doubtful; see the notes after them.", "structure": {"cell": {"a": 5.369, "c": 3.745}, "sites": [["Sr", "2e", 0, 0.5, 0.5], ["Rh", "1a", 0, 0, 0], ["Pd", "1c", 0.5, 0.5, 0], ["N", "1b", 0, 0, 0.5]], "relaxed_in": "r²SCAN", "starting_structure": "a calculated one from the Alexandria database"}, "values": {"plasma_frequency_eV": 4.08, "rms_fermi_velocity_1e5_m_per_s": 6.16, "resistivity_times_mean_free_path_1e-16_ohm_m2": 19.6, "lowest_plasma_frequency_eV": 1.45, "highest_plasma_frequency_eV": 6.77, "resistivity_times_mean_free_path_along_best_axis_1e-16_ohm_m2": 7.48, "resistivity_times_mean_free_path_along_worst_axis_1e-16_ohm_m2": 102}, "ground_state": {"method": "r²SCAN", "program": "dft", "energy_above_hull_meV_per_atom": 37, "magnetic_order": "none"}, "notes_on_the_results": {"notes": ["The plasma frequency is 1.45 eV in the ab plane and 6.77 along c, with a root mean square of 4.08. On their own k-mesh, these sums have 0.36 states per eV and atom at the Fermi level.", "The resistivity times λ is 102 × 10⁻¹⁶ Ω m² in the ab plane and 7.48 along c, with a harmonic mean of 19.6.", "Its free electrons move almost only along one direction. Such a metal often opens a gap by a Peierls distortion, which needs a larger cell or less symmetry than the relaxation allows."]}, "run_times": {"this_property": ["r²SCAN single point with band energies, 3 runs (5 atoms, 432 k-points): from 14 s (bands at 80 k-points) to 20 s (bands at 195 k-points) on 4 vCPUs (AMD EPYC), summing to 53 s.", "BoltzTraP2, band interpolation and Boltzmann transport, 2 runs (5 atoms, 5 bands): 4 s (80 irreducible k-points) and 4 s (195 irreducible k-points) on 4 vCPUs (AMD EPYC).", "Together these used 4.1 vCPU-minutes."]}}